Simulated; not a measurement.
{"material": "Lu2Ni2In", "structure_type": "space group Cmmm", "space_group": "Cmmm (65)", "method": "Plane-wave PAW DFT, on a perfect, fully ordered crystal. r²SCAN, PBEsol and RPBE each relaxed it at 0 K within its space group, and searched its primitive cell for a lower electronic or magnetic state. Each keeps its own lattice. The main method is r²SCAN, whose lattice and moments any further method takes, with no such search. Spin–orbit coupling is left out unless it's named. Each film or square line is a flawless single crystal at 295 K, with the bulk's bands, and with walls that are assumed to scatter every electron diffusely. Grain boundaries, liners, surface states and confinement are left out, so the narrowest widths only show that model's limit. It's solved in the relaxation-time approximation, in which each state takes the transport time of the nearest patch of the Fermi surface in the bulk's full Boltzmann solution for scattering by phonons. A mean is over 192 evenly spread orientations, as for long grains in series.", "lab_check": "This model passed its lab check on elemental metals' films. With diffuse faces the main method differed from 16 measured rises in resistivity of thin single-crystal films, of 6 elemental metals and nearly all from one laboratory, by 39% on average (12 too low), where our limit for passing is 50%, and gave about half of the one magnet's. It differed from 12 less certain values by a factor of 1.5 on average. An earlier study of this model missed a stricter limit on more films. Lines are unchecked. No compound has a firm check.", "conventional_cell_by_method": {"r²SCAN": {"a_A": 3.82, "b_A": 13.9643, "c_A": 3.5704}, "PBEsol": {"a_A": 3.8088, "b_A": 13.8355, "c_A": 3.5339}, "RPBE": {"a_A": 3.9225, "b_A": 14.1923, "c_A": 3.6466}}, "primitive_cell_in_r²SCAN": {"vectors_A": [[1.91, -6.9822, 0.0], [1.91, 6.9822, 0.0], [0.0, 0.0, 3.5704]], "fractional_sites": [["Lu", 0.8608, 0.1392, 0.0], ["Lu", 0.1392, 0.8608, 0.0], ["Ni", 0.6987, 0.3013, 0.5], ["Ni", 0.3013, 0.6987, 0.5], ["In", 0.5, 0.5, 0.5]]}, "largest_difference_from_a_fuller_solution_on_the_Cartesian_axes_at_5_to_20_nm_percent": {"r²SCAN": 2.2, "PBEsol": 2.1, "RPBE": 1.9, "r²SCAN with spin–orbit coupling": 2.3}, "widths_nm": [2, 3, 4, 5, 7, 10, 15, 20, 30, 50], "mean_resistivity_uohm_cm": {"r²SCAN": {"bulk": 18.9, "film": [61.7, 48.6, 41.6, 37.2, 32.1, 28.0, 24.8, 23.2, 21.7, 20.5], "line": [110.0, 80.1, 64.8, 55.5, 44.8, 36.8, 30.5, 27.4, 24.4, 22.0]}, "PBEsol": {"bulk": 18.4, "film": [59.7, 47.0, 40.3, 36.1, 31.1, 27.3, 24.2, 22.6, 21.1, 20.0], "line": [107.0, 77.4, 62.6, 53.7, 43.4, 35.7, 29.6, 26.6, 23.7, 21.5]}, "RPBE": {"bulk": 19.0, "film": [61.1, 48.1, 41.3, 37.0, 31.9, 27.9, 24.8, 23.2, 21.7, 20.5], "line": [108.0, 78.6, 63.7, 54.7, 44.3, 36.4, 30.3, 27.3, 24.3, 22.1]}, "r²SCAN with spin–orbit coupling": {"bulk": 20.0, "film": [64.0, 50.5, 43.3, 38.9, 33.5, 29.4, 26.1, 24.5, 22.9, 21.7], "line": [114.0, 82.7, 67.0, 57.5, 46.6, 38.3, 31.9, 28.7, 25.6, 23.3]}}, "least_and_most_of_the_orientations_tried_in_r²SCAN_uohm_cm": {"film": {"5 nm": [14.0, 62.0], "10 nm": [12.3, 47.8], "20 nm": [11.2, 40.6]}, "line": {"5 nm": [19.3, 88.4], "10 nm": [14.6, 59.1], "20 nm": [12.3, 45.7]}}, "by_top_face_in_r²SCAN_uohm_cm": {"(001), with the current along [100]": {"film": {"5 nm": 14.0, "10 nm": 12.3, "20 nm": 11.2}, "line": {"5 nm": 19.3, "10 nm": 14.6, "20 nm": 12.3}}, "(001), with the current at right angles to [100]": {"film": {"5 nm": 48.8, "10 nm": 42.5, "20 nm": 38.7}, "line": {"5 nm": 75.6, "10 nm": 55.7, "20 nm": 45.0}}, "(100), with the current along [001]": {"film": {"5 nm": 17.2, "10 nm": 15.0, "20 nm": 13.7}, "line": {"5 nm": 22.0, "10 nm": 17.4, "20 nm": 14.8}}, "(100), with the current at right angles to [001]": {"film": {"5 nm": 55.5, "10 nm": 45.7, "20 nm": 40.0}, "line": {"5 nm": 75.6, "10 nm": 55.7, "20 nm": 45.0}}, "(010), with the current along [001]": {"film": {"5 nm": 16.3, "10 nm": 14.4, "20 nm": 13.3}, "line": {"5 nm": 22.0, "10 nm": 17.4, "20 nm": 14.8}}, "(010), with the current at right angles to [001]": {"film": {"5 nm": 14.6, "10 nm": 12.3, "20 nm": 11.2}, "line": {"5 nm": 19.3, "10 nm": 14.6, "20 nm": 12.3}}, "(110), with the current along [001]": {"film": {"5 nm": 17.7, "10 nm": 15.2, "20 nm": 13.7}, "line": {"5 nm": 22.2, "10 nm": 17.6, "20 nm": 14.9}}, "(110), with the current at right angles to [001]": {"film": {"5 nm": 60.0, "10 nm": 46.5, "20 nm": 39.4}, "line": {"5 nm": 80.0, "10 nm": 56.2, "20 nm": 44.1}}, "(101), with the current along [10-1]": {"film": {"5 nm": 28.5, "10 nm": 19.7, "20 nm": 15.2}, "line": {"5 nm": 32.7, "10 nm": 21.7, "20 nm": 16.1}}, "(101), with the current at right angles to [10-1]": {"film": {"5 nm": 58.7, "10 nm": 47.0, "20 nm": 40.6}, "line": {"5 nm": 76.5, "10 nm": 56.6, "20 nm": 45.7}}, "(011), with the current along [100]": {"film": {"5 nm": 14.5, "10 nm": 12.4, "20 nm": 11.3}, "line": {"5 nm": 19.4, "10 nm": 14.7, "20 nm": 12.4}}, "(011), with the current at right angles to [100]": {"film": {"5 nm": 56.6, "10 nm": 45.1, "20 nm": 38.9}, "line": {"5 nm": 84.8, "10 nm": 58.2, "20 nm": 45.0}}, "(111), with the current along [10-1]": {"film": {"5 nm": 28.2, "10 nm": 19.6, "20 nm": 15.1}, "line": {"5 nm": 32.8, "10 nm": 21.8, "20 nm": 16.2}}, "(111), with the current at right angles to [10-1]": {"film": {"5 nm": 62.0, "10 nm": 47.8, "20 nm": 40.4}, "line": {"5 nm": 81.7, "10 nm": 57.7, "20 nm": 45.6}}}, "mean_resistivity_of_a_10_nm_line": {"range_across_methods_as_percent_of_their_mean": 7.2, "over_copper's_in_the_same_functional": {"r²SCAN": 4.53, "PBEsol": 4.45, "RPBE": 4.2, "r²SCAN with spin–orbit coupling": 4.72}}, "mean_resistivity_of_a_5_nm_line": {"range_across_methods_as_percent_of_their_mean": 6.9, "over_copper's_in_the_same_functional": {"r²SCAN": 3.82, "PBEsol": 3.74, "RPBE": 3.54, "r²SCAN with spin–orbit coupling": 3.96}}, "run_times": ["r²SCAN relaxation of the crystal, with a search for lower electronic states, in the DFT code (5 atoms): 165 s on 32 vCPUs (Intel Xeon).", "PBEsol relaxation of the crystal, with a search for lower electronic states, in the DFT code (5 atoms): 122 s on 32 vCPUs (AMD EPYC).", "RPBE relaxation of the crystal, with a search for lower electronic states, in the DFT code (5 atoms): 124 s on 32 vCPUs (AMD EPYC 9755).", "r²SCAN phonons and phonon-limited resistivity, in the DFT code (5 atoms): 4,790 s on 32 vCPUs (AMD EPYC 9755).", "PBEsol phonons and phonon-limited resistivity, in the DFT code (5 atoms): 145 s on one H100.", "RPBE phonons and phonon-limited resistivity, in the DFT code (5 atoms): 134 s on one H100.", "r²SCAN with spin–orbit coupling phonons and phonon-limited resistivity, in the DFT code (5 atoms): 39,143 s on 32 vCPUs (AMD EPYC)."]}